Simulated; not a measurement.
{"formula": "K2Cr2USe6", "space_group": "C2/m", "property": "band gap", "method": {"name": "HSE06, without phonons or spin–orbit coupling", "program": "dft", "known_error": "We have no test on such magnets, and in our tests on four magnetic dioxides of actinides HSE06 missed the measured gap by 0.3 eV on average."}, "notes": ["The least direct gap is taken within one spin.", "HSE06's band edges were sought on its k-mesh, at points where the ground state's bands lie at or near their edges, and where its own levels pointed to a narrower gap. So a place that symmetry doesn't fix is usually taken from those bands, and is only rough.", "HSE06 can open a false gap in a magnetic chalcogenide, pnictide or intermetallic compound of V, Cr, Fe, Co or Ni that is really a metal, or make a real gap far too wide: in one of our tests three times the measured one.", "HSE06 with spin–orbit coupling isn't set up here for magnets.", "Spin–orbit coupling, which is left out, splits a partly filled f shell, and may change this gap markedly.", "Coordinates of k are in the reciprocal axes of the conventional cell.", "The remaining notes are on the crystal's structure and ground state.", "A partly filled 5f shell has several states in r²SCAN, and a calculation can end in one that is up to 0.1 eV per atom above the lowest, with another gap and another ranking of the magnetic orders.", "The ground state's moments on uranium are the spins alone, without the orbital moments that spin–orbit coupling brings. The real moments on uranium, and their order, may be quite different, or they may vanish.", "r²SCAN puts the filled 5f levels of uranium too high and the empty ones too low, so the real gap may be much wider than r²SCAN's.", "The ground state's two gaps alone don't show whether spin–orbit coupling has inverted the bands.", "r²SCAN+rVV10 can choose the wrong magnetic order, or give one to a crystal that really has none."], "caution": "The crystal's structure or ground state is in some doubt; see the notes after the results.", "values": {"band_gap_eV": 1.56, "gap_type": "indirect", "valence_top_at": "Γ", "conduction_bottom_at": "near k = (0.64, 0, −0.19)", "least_direct_gap_eV": 1.8, "least_direct_gap_at": "near k = (0.61, 0, −0.18)", "band_gap_with_spin_orbit_eV": null}, "structure": {"cell": {"a": 6.603, "b": 11.515, "c": 7.998, "beta": 104.79}, "sites": [["K", "4g", 0, 0.1594, 0], ["Cr", "4h", 0, 0.3321, 0.5], ["U", "2c", 0, 0, 0.5], ["Se", "4i", 0.3038, 0, 0.3088], ["Se", "8j", 0.2408, 0.1799, 0.6907]], "relaxed_in": "r²SCAN+rVV10", "starting_structure": "a calculated one from the Alexandria database"}, "ground_state": {"method": "r²SCAN+rVV10", "program": "dft", "energy_above_hull_meV_per_atom": 22, "band_gap_eV": 0.34, "band_gap_with_spin_orbit_eV": 0.28, "magnetic_order": "ferromagnetic", "kind_of_order_is_decided_in_this_method": false}, "notes_on_the_results": {"notes": ["Both edges belong to the majority spin.", "The remaining notes are on the crystal's structure and ground state.", "The magnetic order is undecided, since the lowest states are too close to rank with confidence."]}, "run_times": {"this_property": ["HSE06 single point with band energies, 2 runs (11 atoms, 30 k-points, bands at 7 k-points, spin-polarised): 8.1 to 11 min each on 16 vCPUs.", "PBEsol+U single point, 2 runs (11 atoms, 12 k-points, spin-polarised): 26 s to 4.1 min each on 4 vCPUs (Intel Xeon).", "PBEsol+U search for the lowest filling of the orbitals (11 atoms, 12 k-points, spin-polarised, light settings): 6.0 min on 4 vCPUs (Intel Xeon).", "Together these used 5.8 vCPU-hours."]}}